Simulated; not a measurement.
{"formula": "SrMg14NiO16", "space_group": "P4/mmm", "property": "magnetic ground state among collinear orders", "method": {"name": "r²SCAN+U (U = 2.4 eV on Ni)", "program": "dft", "known_error": "On oxides and halides with a U in our tests, it told rightly whether a magnet has a net moment or is an antiferromagnet in 158 of 184, missed measured ordered moments by 0.3 μB on average, and gave an order to 10 of 11 that really have none. Its competing phases and elements may have used any of our builds. Put on one zero, their energies agreed within 0.13 meV per atom in nine of ten, but about one magnetic run in fifty ended in another state."}, "notes": ["The moments are spins alone, and a site's is that within a sphere whose radius is about 0.4 of its atom's shortest bond.", "A label such as O6 counts that element's sites, in the structure's order.", "In our tests on oxides of divalent Mn or Ni, the gap in r²SCAN with a U was mostly too narrow, by up to 1.8 eV."], "caution": "Some of these results are doubtful; see the notes after them.", "values": {"magnetic_order": "antiferromagnetic", "kind_of_order_is_decided_in_this_method": true, "net_moment_μB_per_formula_unit": 0.0, "site_moments_μB": {"Ni": [1.68, -1.68], "O6": [0.04, -0.04]}, "list_of_orders": [{"order": "the ground state's order (spins opposed in all of the Ni–Ni pairs at 4.34 Å and all at 8.55 Å)", "energy_meV_per_magnetic_atom": -41}, {"order": "spins opposed in all of the Ni–Ni pairs at 4.34 Å and none at 8.55 Å", "energy_meV_per_magnetic_atom": -41}, {"order": "spins opposed in all of the Ni–Ni pairs at 4.34 Å and half at 8.55 Å", "energy_meV_per_magnetic_atom": -41}, {"order": "spins opposed in none of the Ni–Ni pairs at 4.34 Å and all at 8.55 Å", "energy_meV_per_magnetic_atom": -0.1}, {"order": "parallel spins", "energy_meV_per_magnetic_atom": 0}]}, "structure": {"cell": {"a": 8.547, "c": 4.337}, "sites": [["Sr", "1a", 0, 0, 0], ["Mg", "2f", 0, 0.5, 0], ["Mg", "4j", 0.2564, 0.2564, 0], ["Mg", "4m", 0.2598, 0, 0.5], ["Mg", "4o", 0.2526, 0.5, 0.5], ["Ni", "1c", 0.5, 0.5, 0], ["O", "1b", 0, 0, 0.5], ["O", "1d", 0.5, 0.5, 0.5], ["O", "2e", 0, 0.5, 0.5], ["O", "4k", 0.2507, 0.2507, 0.5], ["O", "4l", 0.2721, 0, 0], ["O", "4n", 0.2538, 0.5, 0]], "relaxed_in": "r²SCAN+U (U = 2.4 eV on Ni)", "starting_structure": "a calculated one from the Materials Project"}, "ground_state": {"method": "r²SCAN+U", "program": "dft", "energy_above_hull_meV_per_atom": 99}, "notes_on_the_results": {"notes": ["By their coarse meshes of k-points, the list's energies can be several meV off.", "Spins are opposed in all of the Ni–Ni pairs at 4.34 Å. The spins form alternating (111) layers, 3.5 Å apart. The pairs that O bridges at over 140° are Ni–O–Ni at 4.34 Å (180°), all opposed.", "This is the lowest state found from seven collinear starts. The list's distances and energies, per Ni, are from rougher runs with fewer k-points, on the structure relaxed from parallel spins. With the full k-points, and relaxed only where that promised a gain, this state lies 41 meV per Ni below parallel spins. Relaxing this order promised next to no gain, so its structure is the one to which the parallel start relaxed. The list leaves out further states, from 0.0 up."]}}